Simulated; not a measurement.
{"formula": "Nb2Cr3Al", "space_group": "R-3m", "property": "plasma frequency and Fermi velocity", "method": {"name": "r²SCAN", "program": "The DFT code and BoltzTraP2 26.3.1", "known_error": "In our tests on 28 metals, its plasma frequencies missed the measured ones by 13% in the median and were mostly too high, most of all in the magnets Fe and FeSn, at 1.7 and 2.6 times the measured."}, "notes": ["BoltzTraP2 interpolated the bands from 288 irreducible k-points. The sums over the Fermi surface are at 300 K, without spin–orbit coupling. The plasma frequency is Drude's, unscreened. All electrons are taken to have one mean free path λ, which isn't calculated. Correlations that make electrons heavier are left out.", "The remaining notes are on the crystal's structure and ground state.", "r²SCAN puts the magnetic metals Cr, Fe and Co too low in energy beside many of their compounds, so one that has been made can seem unstable, most of all where that element is among its competing phases."], "structure": {"cell": {"a": 4.816, "c": 12.647}, "sites": [["Nb", "6c", 0, 0, 0.3778], ["Cr", "9d", 0.5, 0, 0.5], ["Al", "3a", 0, 0, 0]], "relaxed_in": "r²SCAN", "starting_structure": "a calculated one from the Alexandria database"}, "values": {"plasma_frequency_eV": 4.16, "rms_fermi_velocity_1e5_m_per_s": 4.14, "resistivity_times_mean_free_path_1e-16_ohm_m2": 12.2, "lowest_plasma_frequency_eV": 3.76, "highest_plasma_frequency_eV": 4.35, "resistivity_times_mean_free_path_along_best_axis_1e-16_ohm_m2": 11.1, "resistivity_times_mean_free_path_along_worst_axis_1e-16_ohm_m2": 15.3}, "ground_state": {"method": "r²SCAN", "program": "dft", "energy_above_hull_meV_per_atom": 142, "magnetic_order": "none"}, "notes_on_the_results": {"notes": ["The plasma frequency is 4.35 eV in the ab plane and 3.76 along c, with a root mean square of 4.16. On their own k-mesh, these sums have 0.55 states per eV and atom at the Fermi level.", "The resistivity times λ is 11.1 × 10⁻¹⁶ Ω m² in the ab plane and 15.3 along c, with a harmonic mean of 12.2."]}, "run_times": {"this_property": ["r²SCAN single point with band energies, 3 runs (6 atoms, 8×8×8 k-mesh): from 11 s (bands at 111 k-points) to 16 s (bands at 320 k-points) on 4 vCPUs (AMD EPYC), summing to 41 s.", "BoltzTraP2, band interpolation and Boltzmann transport, 2 runs (6 atoms, 5 bands): 7 s (288 irreducible k-points) and 8 s (111 irreducible k-points) on 4 vCPUs (Intel Xeon).", "Together these used 3.7 vCPU-minutes."]}}